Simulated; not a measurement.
{"material": "amorphous Si₉₀Y₁₀ oxynitride with 8% N", "family": "silicate, aluminate and oxynitride glasses", "design": {"Al": 0, "Mg": 0, "Sr": 0, "La": 0, "Y": 10, "Sc": 0, "Ta": 0, "Ti": 0, "nitrogen": 8}, "nominal_atomic_percent": {"Si": 31.3, "Y": 3.48, "O": 60.0, "N": 5.22}, "method": "A learned potential (a NEP fitted to r²SCAN) cooled 16 melts of about 401 atoms from 4144 K at 7 K/ps in LAMMPS. Anions were kept from pairing in the melts, and any percentage of N in the name is of the anions. The densities and neighbours are the potential's, at 300 K, over the 16 that stayed amorphous. The mean coordination counts the anions around a cation, which lie within 2.1 Å of Si and 3 Å of Y, or 0.1 Å more for nitrogen. The neighbours are counted in the same way. The rest are means over small cells, which the potential quenched faster. r²SCAN in the DFT code relaxed the atoms without spin, in a cell whose volume the potential had set, and HSE06 was run on the result. A gap lies between a cell's highest filled and lowest empty levels at Γ, so tail and defect states count. The formation energy is from the elements' crystals and O₂ and N₂ molecules, with no correction. The quench is many orders of magnitude faster than any real melt's, and the glass has no hydrogen or pores, so a deposited film may be denser or lighter. This composition may crystallise, unmix or lose nitrogen when it is really melted.", "check_against_measurements": {"summary": "This method's density was compared with 56 measurements on bulk silicate, aluminate and oxynitride glasses, of which 23 were new after the potential's last refit. It was 4% low on average and 11% low at worst, in the only glass with Ta, and a change between two glasses was off by 3.7% (root mean square). Only one glass had Ti, and every one with nitrogen also had Mg, Sr, Sc, Y or La. The number density is the same quantity over the known mean mass, so it has the same errors. No deposited film was compared, and nor was any gap, formation energy or coordination number.", "properties": {"density": {"bar": "met", "least_change_taken_as_resolved": "8%"}, "number density": {"bar": "met", "least_change_taken_as_resolved": "8%"}}}, "density_g_per_cm3": {"mean": 2.565, "standard_error": 0.009}, "atoms_per_nm3": {"mean": 69.569, "standard_error": 0.225}, "mean_coordination": {"mean": 4.184, "standard_error": 0.008}, "formation_energy_ev_per_atom": {"mean": -2.815, "standard_error": 0.02}, "r2scan_gap_ev": {"mean": 4.075, "standard_error": 0.23}, "hse06_gap_ev": {"mean": 5.01, "standard_error": 0.239}, "each_glass_density_g_per_cm3": [2.527, 2.567, 2.617, 2.557, 2.565, 2.557, 2.503, 2.585, 2.602, 2.611, 2.552, 2.566, 2.605, 2.602, 2.52, 2.509], "neighbours": {"Si": {"O": {"number": 3.551, "distance_angstrom": 1.629}, "N": {"number": 0.449, "distance_angstrom": 1.723}}, "Y": {"O": {"number": 5.387, "distance_angstrom": 2.362}, "N": {"number": 0.459, "distance_angstrom": 2.43}}}, "small_cells": {"asked": 6, "relaxed": 6, "with_hse06": 6, "whose_relaxation_ended_early": 0, "with_crystalline_order": 0}, "run_times": ["a learned potential's quench at 7 K/ps in LAMMPS, 4 melts to a run, 4 runs (400 to 402 atoms): 3,418 to 4,530 s each on 4 vCPUs (AMD EPYC).", "a learned potential's quench of 6 small cells in LAMMPS (78 atoms): 182 s on 4 vCPUs (AMD EPYC).", "r²SCAN relaxation, 6 runs (78 to 83 atoms): 40 to 63 s each on 16 vCPUs (Intel Xeon).", "r²SCAN single point, 6 runs (78 to 83 atoms): 9 to 16 s each on 16 vCPUs (Intel Xeon).", "HSE06 single point, 6 runs (78 to 83 atoms): 21 to 36 s each on 16 vCPUs (Intel Xeon)."]}